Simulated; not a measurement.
{"formula": "C19H38O7", "space_group": "P1", "property": "orbital make-up of the electronic states", "method": {"name": "r²SCAN+rVV10, with Löwdin's projections of the states", "program": "our DFT code", "known_error": "In our tests on 61 crystals, our DFT code and VASP agreed within 0.05 eV on a centre and 1 point on a share nine times in ten, but another choice of orbitals often changes a share by 10 to 60% of itself, and typically moves a centre by 0.1 eV, or by 0.3 for an early metal's d and 0.7 for a metal's p."}, "notes": ["Our DFT code projects the states on free atoms' orbitals, made orthogonal by Löwdin's method, and our own script averages over energy, so counts and shares are approximate.", "A shell's centre is the mean energy of the middle 80% of its filled states, over all its element's atoms, and its marks are the means around their 10% and 90% points. Its count includes its share of the bonds, so a formally empty shell has one too.", "What a shell has below the lowest energy that is counted, as in the 2s bands of N, O and F, is left out, so its count can be short.", "Energies are from the valence-band top, and states are counted down to −12 eV. A shell may have gaps between its marks, so its centre is a mean and needn't be a level. Weight in a distant band can pull a mark far out, and the centre too.", "The shares of the highest filled and the lowest empty state are means over any states that are degenerate with them. Those within 0.3 eV can differ, since a flatter band nearby can outweigh that state.", "The rest of the states lies in shells that aren't named, such as most elements' outer s, or in no orbital, as between the atoms.", "The remaining notes are on the crystal's structure and ground state.", "In a crystal of molecules, the gap in r²SCAN+rVV10 was typically 35 to 45% narrower than by G₀W₀ in our tests."], "structure": {"cell": {"a": 5.649, "b": 7.119, "c": 12.615, "alpha": 74.35, "beta": 82.54, "gamma": 69.3}, "sites": [["C", "1a", 0, 0, 0], ["C", "1a", 0.0045, 0.9961, 0.7662], ["C", "1a", 0.0505, 0.7882, 0.6156], ["C", "1a", 0.0966, 0.3104, 0.8691], ["C", "1a", 0.0941, 0.0331, 0.0998], ["C", "1a", 0.1019, 0.7981, 0.8558], ["C", "1a", 0.2032, 0.8293, 0.9528], ["C", "1a", 0.5781, 0.3105, 0.6311], ["C", "1a", 0.6844, 0.3586, 0.7228], ["C", "1a", 0.6803, 0.3539, 0.9697], ["C", "1a", 0.6804, 0.0414, 0.5139], ["C", "1a", 0.7646, 0.3865, 0.0719], ["C", "1a", 0.7794, 0.1452, 0.5822], ["C", "1a", 0.7986, 0.1646, 0.8144], ["C", "1a", 0.8816, 0.1824, 0.1538], ["C", "1a", 0.89, 0.9538, 0.6762], ["C", "1a", 0.8957, 0.2072, 0.9124], ["C", "1a", 0.8915, 0.8325, 0.5152], ["C", "1a", 0.9779, 0.2328, 0.5137], ["H", "1a", 0.0059, 0.4634, 0.8172], ["H", "1a", 0.0798, 0.2804, 0.5635], ["H", "1a", 0.0867, 0.6311, 0.6662], ["H", "1a", 0.1177, 0.1221, 0.4722], ["H", "1a", 0.1638, 0.0501, 0.7305], ["H", "1a", 0.1646, 0.8828, 0.1588], ["H", "1a", 0.1836, 0.3335, 0.9344], ["H", "1a", 0.2357, 0.8057, 0.5894], ["H", "1a", 0.2481, 0.2217, 0.8218], ["H", "1a", 0.1685, 0.5822, 0.3174], ["H", "1a", 0.2531, 0.0918, 0.0763], ["H", "1a", 0.2516, 0.6809, 0.8221], ["H", "1a", 0.2409, 0.6862, 0.0194], ["H", "1a", 0.2875, 0.0112, 0.2867], ["H", "1a", 0.3604, 0.6625, 0.3562], ["H", "1a", 0.4206, 0.2537, 0.6655], ["H", "1a", 0.5083, 0.9874, 0.3546], ["H", "1a", 0.5185, 0.8804, 0.9749], ["H", "1a", 0.5001, 0.4521, 0.5671], ["H", "1a", 0.502, 0.2929, 0.3957], ["H", "1a", 0.5071, 0.0169, 0.5557], ["H", "1a", 0.5323, 0.4735, 0.7572], ["H", "1a", 0.5253, 0.291, 0.9936], ["H", "1a", 0.6077, 0.5044, 0.9123], ["H", "1a", 0.6025, 0.4844, 0.1122], ["H", "1a", 0.6466, 0.1009, 0.8477], ["H", "1a", 0.7275, 0.9062, 0.7163], ["H", "1a", 0.7352, 0.1122, 0.187], ["H", "1a", 0.7207, 0.7101, 0.2716], ["H", "1a", 0.827, 0.4315, 0.6868], ["H", "1a", 0.8129, 0.7104, 0.52], ["H", "1a", 0.841, 0.8137, 0.1052], ["H", "1a", 0.9029, 0.468, 0.0488], ["H", "1a", 0.8654, 0.1886, 0.3097], ["H", "1a", 0.8856, 0.37, 0.45], ["H", "1a", 0.8934, 0.499, 0.2421], ["H", "1a", 0.9464, 0.7375, 0.8854], ["H", "1a", 1.0041, 0.8464, 0.4381], ["O", "1a", 0.3325, 0.5385, 0.3505], ["O", "1a", 0.4326, 0.8698, 0.9159], ["O", "1a", 0.4381, 0.9067, 0.3234], ["O", "1a", 0.6248, 0.1508, 0.4018], ["O", "1a", 0.7905, 0.9234, 0.0381], ["O", "1a", 0.8876, 0.6377, 0.2429], ["O", "1a", 0.979, 0.2161, 0.2455]], "relaxed_in": "r²SCAN+rVV10", "starting_structure": "a measured one from the Crystallography Open Database"}, "values": {"filled_shells": {"C 2p": {"electrons_per_atom": 2.9, "centre_eV": -4.31, "lower_mark_eV": -8.6, "upper_mark_eV": -1.4}, "H 1s": {"electrons_per_atom": 0.6, "centre_eV": -5.13, "lower_mark_eV": -9.8, "upper_mark_eV": -1.8}, "O 2p": {"electrons_per_atom": 4.9, "centre_eV": -4.18, "lower_mark_eV": -8.2, "upper_mark_eV": -1.3}}, "shares_within_0.3_eV_of_the_valence_band_top_percent": {"O 2p": 51, "C 2p": 37, "H 1s": 9, "the rest": 3}, "shares_within_0.3_eV_of_the_conduction_band_bottom_percent": {"H 1s": 50, "C 2p": 11, "O 2p": 3, "the rest": 36}, "shares_of_the_highest_filled_state_percent": {"O 2p": 51, "C 2p": 37, "H 1s": 10, "the rest": 2}, "shares_of_the_lowest_empty_state_percent": {"H 1s": 51, "C 2p": 11, "O 2p": 2, "the rest": 36}}, "ground_state": {"method": "r²SCAN+rVV10", "program": "our DFT code", "energy_above_hull_meV_per_atom": 84, "magnetic_order": "none"}, "notes_on_the_results": {"notes": ["The remaining notes are on the crystal's structure and ground state.", "Its volume ends 7% smaller than in the measured structure from which it began. The calculation leaves out thermal and zero-point expansion."]}, "run_times": {"this_property": ["Our DFT code, r²SCAN+rVV10 single point with density of states (64 atoms, 60 k-points, 495-point k-mesh for the density of states): 3.5 min on 16 vCPUs (AMD EPYC)."]}}